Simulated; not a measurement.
{"formula": "Ca3Au2Ga4", "space_group": "C2/m", "property": "optical response and colour of a metal", "method": {"name": "r²SCAN", "program": "dft", "known_error": "In our tests on 21 metals, its reflectance near 633 nm missed the measured one by 4 percentage points in the median, but by 19 to 28 in copper, TiN and AuAl₂, and in an earlier test by 38 in VN."}, "notes": ["The spectrum is that of independent particles, without local fields or spin–orbit coupling. The free electrons' damping isn't calculated, but taken as 0.1 eV. The transitions between bands are smeared by 0.1 eV, and their lifetimes, which would smooth peaks and dips, are left out.", "A reflectance is a flat surface's at normal incidence, and the colour is that of its mirror reflection in daylight. They and ε are means over polarisations. The film is free-standing and has that mean ε, and the sunlight is AM1.5G. The sphere is far smaller than the wavelength, and a value for a range is a mean over photon energy.", "r²SCAN puts the filled d bands of Au too high, so any transitions from them begin too low, in a true metal by some tenths of an eV.", "The lowest plasmon is taken as the first energy at which ε₁ rises through zero with an ε₂ under 2, or under 5 if that zero is sharp. The strongest peak of energy loss can lie far higher. Over 8 eV ε₁ often grazes zero, so the plasmon can be many eV wide, and another zero could have counted. Its energy hasn't been tested against measurement."], "values": {"unscreened_plasma_energy_of_free_electrons_eV": 3.73, "least_unscreened_plasma_energy_over_polarisations_eV": 2.65, "polarisation_of_plasmon_and_onset": "in the direction in which the crystal conducts best", "lowest_plasmon_eV": 12.55, "interband_onset_eV": null, "reflectance_percent": {"450 nm": 60, "550 nm": 65, "633 nm": 61, "650 nm": 61}, "permittivity_at_633_nm": {"ε1": -5.1, "ε2": 24}, "interband_ε2": {"0.5 eV": 50, "0.75 eV": 30, "1 eV": 27, "1.25 eV": 26, "1.5 eV": 30, "2 eV": 24, "3 eV": 7.4, "5 eV": 6.4}, "plasmonic_quality_−ε1/ε2_at_633_nm": 0.21, "colour_CIELAB": {"L*": 84, "a*": -3, "b*": 3, "C*": 5}, "sunlight_absorbed_by_an_opaque_piece_percent": 39, "daylight_through_a_10_nm_film_percent": 21, "width_of_hyperbolic_range_eV": 0.0, "absorption_of_a_small_sphere_in_water_um2_per_um3": {"400 to 700 nm": 20, "700 to 1350 nm": 5.1}, "mean_interband_ε2_from_800_to_2500_nm": 31}, "structure": {"cell": {"a": 10.825, "b": 4.45, "c": 8.651, "beta": 111.84}, "sites": [["Ca", "2a", 0, 0, 0], ["Ca", "4i", 0.3191, 0, 0.3517], ["Au", "4i", 0.4021, 0, 0.7328], ["Ga", "4i", 0.0169, 0, 0.3593], ["Ga", "4i", 0.2549, 0, 0.9202]], "relaxed_in": "r²SCAN", "starting_structure": "a calculated one from the Alexandria database"}, "ground_state": {"method": "r²SCAN", "program": "dft", "energy_above_hull_meV_per_atom": 14, "magnetic_order": "none"}, "notes_on_the_results": {"notes": ["The free electrons' plasma energy is 3.73 eV (4.4 along b, 3.9 along c and 2.6 perpendicular to the bc plane). The plasmon is given for light polarised in the direction in which the crystal conducts best. That polarisation's ε₁ first rises through zero at 1.18 eV, but with an ε₂ of 21 that is too damped to count as a plasmon. The lowest zero that is sharp, or has little loss, is the plasmon at 12.55 eV.", "For light polarised in the direction in which the crystal conducts best, the ε₂ of the transitions between bands is already over 1 at 0.3 eV, the lowest energy that is looked at, so no onset is given. A clear window, in which it stays under 1 just above the plasmon, is looked for only where the plasmon lies under 5 eV.", "At 633 nm, by axis, ε is −13 + 24i at 39° from a, −6.2 + 27i along b and 3.6 + 21i at 17° from c. Depending on the polarisation, the reflectance runs from 52 to 68%, a contrast of 16 points.", "The absorption of a small sphere of it in water has no strong, clear peak between 0.5 and 5 eV, but rises to 75 μm² per μm³ by 5 eV. The sphere's plasmon needs ε₁ near −3.5 and a small ε₂.", "From 0.38 eV to 2.09 eV, ε₁ is negative for one polarisation and positive for another, and that is the widest of several such stretches. But to count as hyperbolic it has to be larger in size than ε₂ in both, and no such range is 0.05 eV wide. Within that stretch it comes nearest at 0.87 eV, where ε is −14 + 31i at 6° from c and 14 + 31i nearly perpendicular to the bc plane."]}, "run_times": {"this_property": ["r²SCAN single point with independent-particle optics (9 atoms, 375 k-points, 132 bands, k·p interpolation between the k-points): 45 s on 16 vCPUs (AMD EPYC)."]}}